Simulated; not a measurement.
{"formula": "K4Cu4OCl10", "space_group": "C2/c", "property": "band gap and magnetic moments under pressure", "method": {"name": "r²SCAN, from cells of slightly less and more volume with the shape and atoms relaxed, at 0 K", "program": "dft", "known_error": "In our tests of r²SCAN on nine mostly stiff crystals without moments, the gap's dE/d ln V was on average 1.0 eV from the measured one and its dE/dP 7 meV per GPa, though a soft crystal's error per GPa can be many times that, and those tests say nothing of a magnet's slopes."}, "notes": ["The remaining notes are on the crystal's structure and ground state.", "r²SCAN can choose the wrong magnetic order, or give one to a crystal that really has none."], "caution": "Some of these results are doubtful; see the notes after them.", "values": {"gap_slope_with_pressure_meV_per_GPa": -11.9, "gap_slope_with_log_volume_eV": 0.2, "least_direct_gap_slope_with_log_volume_eV": 0.2, "log_moment_slope_with_log_volume": 0.09, "hydrostatic_bulk_modulus_GPa": 16.5}, "structure": {"cell": {"a": 14.677, "b": 14.939, "c": 8.897, "beta": 104.24}, "sites": [["K", "8f", 0.1276, 0.0758, 0.1305], ["K", "8f", 0.1567, 0.3741, 0.3772], ["Cu", "8f", 0.0627, 0.2079, 0.6313], ["Cu", "8f", 0.0941, 0.3564, 0.884], ["O", "4e", 0, 0.7175, 0.25], ["Cl", "4e", 0, 0.5225, 0.25], ["Cl", "4e", 0, 0.9146, 0.25], ["Cl", "8f", 0.0502, 0.2758, 0.0839], ["Cl", "8f", 0.1227, 0.1168, 0.4793], ["Cl", "8f", 0.1962, 0.2952, 0.7267], ["Cl", "8f", 0.2063, 0.4381, 0.0426]], "relaxed_in": "r²SCAN", "starting_structure": "a measured one from the Crystallography Open Database"}, "ground_state": {"method": "r²SCAN", "program": "dft", "energy_above_hull_meV_per_atom": 0, "band_gap_eV": 1.12, "magnetic_order": "antiferromagnetic"}, "notes_on_the_results": {"notes": ["With 2% less and more volume (steps of 0.02 in ln V), and the shape and atoms relaxed, in the same magnetic order, the pressure changes by +0.35 and −0.31 GPa, which is a bulk modulus of 16.5 GPa. Each 1% of volume changes a by 0.27%, b by 0.29% and c by 0.37%, and the angles too.", "The r²SCAN gap changes by −4 meV when squeezed and by +4 meV when stretched, so dE/d ln V is 0.20 eV and dE/dP is −11.9 meV per GPa.", "The least direct gap changes by −4 meV when squeezed and by +4 meV when stretched, so its dE/d ln V is 0.20 eV and its dE/dP is −12.2 meV per GPa.", "The integral of the spin density's size, which is 0.19 μB per atom, changes by −0.19% when squeezed and by +0.18% when stretched, so d ln m/d ln V is 0.09.", "A slope of under 1 eV in the volume is within the method's error, so even its sign is unsure.", "The remaining notes are on the crystal's structure and ground state.", "Without a U, the gap in r²SCAN of a compound with moments on an open d shell can be several times too narrow."]}, "run_times": {"this_property": ["r²SCAN relaxation in a fixed cell, 9 runs (38 atoms, 48 k-points, spin-polarised): from 80 s (1 step) to 4.0 min (5 steps) on 16 vCPUs, summing to 26 min.", "r²SCAN single point with band energies, 3 runs (38 atoms, 48 k-points, bands at 35 k-points, spin-polarised): 78 s to 2.9 min each on 16 vCPUs, summing to 6.3 min.", "Together these used 8.5 vCPU-hours."]}}